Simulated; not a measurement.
{"formula": "Np2ONS", "space_group": "P3m1", "property": "band gap", "method": {"name": "HSE06, without phonons or spin–orbit coupling", "program": "dft", "known_error": "We have no test on such magnets, and in our tests on four magnetic dioxides of actinides HSE06 missed the measured gap by 0.3 eV on average."}, "notes": ["The least direct gap is taken within one spin.", "Spin–orbit coupling, which is left out, splits the 5f bands of neptunium, and may change this gap markedly.", "HSE06 with spin–orbit coupling isn't set up here for magnets.", "The remaining notes are on the crystal's structure and ground state.", "A partly filled 5f shell has several states in r²SCAN, and a calculation can end in one that is up to 0.1 eV per atom above the lowest, with another gap and another ranking of the magnetic orders.", "The ground state's moments on neptunium are the spins alone, without the orbital moments that spin–orbit coupling brings. The real moments on neptunium, and their order, may be quite different, or they may vanish.", "r²SCAN puts the filled 5f levels of neptunium too high and the empty ones too low, so the real gap may be much wider than r²SCAN's.", "The ground state's two gaps alone don't show whether spin–orbit coupling has inverted the bands.", "r²SCAN can choose the wrong magnetic order, or give one to a crystal that really has none."], "structure": {"cell": {"a": 3.894, "c": 6.658}, "sites": [["Np", "1a", 0, 0, 0], ["Np", "1b", "1/3", "2/3", 0.4307], ["O", "1a", 0, 0, 0.343], ["N", "1b", "1/3", "2/3", 0.0849], ["S", "1c", "2/3", "1/3", 0.7095]], "relaxed_in": "r²SCAN", "starting_structure": "a guess, made by putting other elements into another crystal's structure, and relaxing or resizing it with learned potentials"}, "values": {"band_gap_eV": 1.15, "gap_type": "indirect", "valence_top_at": "A", "conduction_bottom_at": "K", "least_direct_gap_eV": 1.25, "least_direct_gap_at": "K", "band_gap_with_spin_orbit_eV": null}, "ground_state": {"method": "r²SCAN", "program": "dft", "energy_above_hull_meV_per_atom": 0, "band_gap_eV": 0.43, "band_gap_with_spin_orbit_eV": 0.13, "magnetic_order": "ferromagnetic"}, "notes_on_the_results": {"notes": ["Both edges belong to the majority spin."]}, "run_times": {"this_property": ["HSE06 single point with band energies, 2 runs (5 atoms, 108 k-points, bands at 5 k-points, spin-polarised): 81 s to 2.1 min each on 16 vCPUs (AMD EPYC).", "PBEsol+U single point, 2 runs (5 atoms, 36 k-points, spin-polarised): 5 to 7 s each on 4 vCPUs (AMD EPYC).", "PBEsol+U search for the lowest filling of the orbitals (5 atoms, 36 k-points, spin-polarised, light settings): 39 s on 4 vCPUs (AMD EPYC).", "Together these used 59 vCPU-minutes."]}}